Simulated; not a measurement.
{"formula": "Ba3TeO6", "space_group": "P2_1/c", "property": "spin–orbit splittings at the band edges", "method": {"name": "r²SCAN with spin–orbit coupling", "program": "dft", "known_error": "In our tests on 11 semiconductors with no atom heavier than tellurium, r²SCAN's split-off energies were typically 5% under the measured ones (in Carrier and Wei, arXiv:cond-mat/0403409), while its gaps are usually too narrow, and its spin splittings have had only one test against measurement (Sakano et al., arXiv:1205.3005)."}, "notes": ["The bands, and so the gap, were made self-consistent with spin–orbit coupling, with no atom moved.", "The crystal has an inversion, which with time reversal keeps every level twofold, so no band's spins are split.", "Coordinates of k are in the reciprocal axes of the conventional cell.", "The remaining notes are on the crystal's structure and ground state.", "The gap in r²SCAN is typically 20 to 30% too narrow, by our tests."], "caution": "The crystal's structure or ground state is in some doubt; see the notes after the results.", "structure": {"cell": {"a": 6.24, "b": 6.228, "c": 10.688, "beta": 124.61}, "sites": [["Ba", "2a", 0, 0, 0], ["Ba", "4e", 0.261, 0.0271, 0.7519], ["Te", "2d", 0.5, 0, 0.5], ["O", "4e", 0.2069, 0.0246, 0.2887], ["O", "4e", 0.3008, 0.69, 0.0411], ["O", "4e", 0.3692, 0.2454, 0.5502]], "relaxed_in": "r²SCAN", "starting_structure": "a calculated one from the Alexandria database"}, "values": {"r²SCAN_gap_without_the_coupling_eV": 4.11, "r²SCAN_gap_with_the_coupling_eV": 4.12, "valence_top_at": "zone-boundary point k = (0.5, 0, 0)", "conduction_bottom_at": "Γ", "valence_spin_splitting_meV": 0, "valence_spin_splitting_coefficient_α_eV_Å": 0, "conduction_spin_splitting_meV": 0, "conduction_spin_splitting_coefficient_α_eV_Å": 0}, "ground_state": {"method": "r²SCAN", "program": "dft", "energy_above_hull_meV_per_atom": 16, "magnetic_order": "none"}, "notes_on_the_results": {"notes": ["Without the coupling, neither edge is a threefold level that lies clear of the other bands, so no split-off energy is given.", "The remaining notes are on the crystal's structure and ground state.", "The crystal lies 16 meV per atom above another structure of this formula, one built by analogy with a form of Sr₃TeO₆, in space group P-1."]}, "run_times": {"this_property": ["r²SCAN+SOC single point with band energies (20 atoms, 36 k-points, with a search for the band edges over many further k-points): 21 s on 16 vCPUs (AMD EPYC)."]}}